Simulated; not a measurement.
{"formula": "B4PoO8", "space_group": "C2/c", "property": "orbital make-up of the electronic states", "method": {"name": "r²SCAN, with Löwdin's projections of the states", "program": "our DFT code", "known_error": "In our tests on 61 crystals, our DFT code and VASP agreed within 0.05 eV on a centre and 1 point on a share nine times in ten, but another choice of orbitals often changes a share by 10 to 60% of itself, and typically moves a centre by 0.1 eV, or by 0.3 for an early metal's d and 0.7 for a metal's p."}, "notes": ["Our DFT code projects the states on free atoms' orbitals, made orthogonal by Löwdin's method, and our own script averages over energy, so counts and shares are approximate.", "A shell's centre is the mean energy of the middle 80% of its filled states, over all its element's atoms, and its marks are the means around their 10% and 90% points. Its count includes its share of the bonds, so a formally empty shell has one too.", "What a shell has below the lowest energy that is counted, as in the 2s bands of N, O and F, is left out, so its count can be short.", "Energies are from the valence-band top, and states are counted down to −12 eV. A shell may have gaps between its marks, so its centre is a mean and needn't be a level. Weight in a distant band can pull a mark far out, and the centre too.", "The shares of the highest filled and the lowest empty state are means over any states that are degenerate with them. Those within 0.3 eV can differ, since a flatter band nearby can outweigh that state.", "The rest of the states lies in shells that aren't named, such as most elements' outer s, or in no orbital, as between the atoms.", "These states are calculated without spin–orbit coupling, which would split Po 6p.", "The remaining notes are on the crystal's structure and ground state.", "Nearly all the compounds of Po from which the hull is built are copies of like elements' compounds, so a missing competing phase is likelier than usual.", "Without spin–orbit coupling, the gap in r²SCAN of a compound of Pb, Bi or Po can be far wider than the real one, as it is in PbTe and Bi₂Te₃.", "With spin–orbit coupling a gap in r²SCAN is usually too narrow, so it needn't be nearer the real one than the gap without."], "values": {"filled_shells": {"B 2p": {"electrons_per_atom": 1.1, "centre_eV": -5.99, "lower_mark_eV": -8.3, "upper_mark_eV": -2.9}, "Po 6p": {"electrons_per_atom": 1.7, "centre_eV": -4.41, "lower_mark_eV": -7.0, "upper_mark_eV": -1.9}, "O 2p": {"electrons_per_atom": 4.9, "centre_eV": -3.47, "lower_mark_eV": -8.0, "upper_mark_eV": -0.6}}, "shares_within_0.3_eV_of_the_valence_band_top_percent": {"O 2p": 97, "Po 6p": 1, "B 2p": 1, "the rest": 2}, "shares_within_0.3_eV_of_the_conduction_band_bottom_percent": {"Po 6p": 63, "O 2p": 22, "B 2p": 3, "the rest": 13}, "shares_of_the_highest_filled_state_percent": {"O 2p": 98, "Po 6p": 1, "the rest": 1}, "shares_of_the_lowest_empty_state_percent": {"Po 6p": 64, "O 2p": 20, "B 2p": 2, "the rest": 14}}, "structure": {"cell": {"a": 15.864, "b": 4.24, "c": 7.359, "beta": 114.6}, "sites": [["B", "8f", 0.1406, 0.1828, 0.4933], ["B", "8f", 0.1956, 0.3036, 0.202], ["Po", "4e", 0, 0.5974, 0.25], ["O", "8f", 0.0506, 0.2717, 0.487], ["O", "8f", 0.1325, 0.3068, 0.3006], ["O", "8f", 0.1564, 0.1484, 0.0127], ["O", "8f", 0.2161, 0.3546, 0.667]], "relaxed_in": "r²SCAN", "starting_structure": "a guess, made by putting other elements into another crystal's structure, with its cell estimated from like compounds, by learned potentials and a fit to DFT's volumes"}, "ground_state": {"method": "r²SCAN", "program": "our DFT code", "energy_above_hull_meV_per_atom": 0, "magnetic_order": "none"}, "run_times": {"this_property": ["Our DFT code, r²SCAN single point with density of states (26 atoms, 144 k-points, 1,764-point k-mesh for the density of states): 87 s on 16 vCPUs (Intel Xeon)."]}}